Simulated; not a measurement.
{"formula": "SrLaSbTe", "space_group": "R3m", "property": "point defect", "of": {"defect": "interstitial H"}, "method": {"name": "HSE06 supercell at one k-point, with the atoms held where r²SCAN+rVV10 left them after a search in PBEsol, and corrected for its size", "program": "VASP 6.6.1, with our DFT code for the band gap and the permittivities, and pydefect 0.10.1 for the correction", "known_error": "Hydrogen's levels were 0.09 eV from measured ones on average in eight semiconductors."}, "notes": ["Charges from +1 to −1 were calculated, in a supercell of 48 atoms whose images lie 12.4 Å apart. There, at one mean-value k-point, away from Γ, VASP relaxed twelve defect structures with PBEsol, and then, with r²SCAN+rVV10, the best at each charge that the defect held. A relaxation stops, often at its first step in the second functional, once it is predicted to gain under 4 meV more in the first or 8 meV in the second, and that gain is counted. One that runs out of steps may have up to 50 meV left. The size correction (after Kumagai and Oba) uses a static permittivity of 14.7 to 19.0 by axis.", "Only its likeliest places were calculated, so a lower one may have been missed. Only the nearest neighbours are listed, so longer bonds may be left out.", "The remaining notes are on the crystal's structure and ground state.", "Without spin–orbit coupling, a narrow gap in r²SCAN+rVV10 of a compound of Sb, Te, Hg or Tl can be too wide as well as too narrow.", "With spin–orbit coupling a gap in r²SCAN+rVV10 is usually too narrow, so it needn't be nearer the real one than the gap without."], "caution": "Some of these results are doubtful; see the notes after them.", "structure": {"cell": {"a": 4.674, "c": 22.954}, "sites": [["Sr", "3a", 0, 0, 0], ["La", "3a", 0, 0, 0.4928], ["Sb", "3a", 0, 0, 0.7514], ["Te", "3a", 0, 0, 0.2448]], "relaxed_in": "r²SCAN+rVV10", "starting_structure": "a calculated one from the Alexandria database"}, "values": {"host_band_gap_eV": 0.91, "stable_charges": null, "transition_levels": [{"charges": "+1/-1", "above_valence_band_eV": null, "below_conduction_band_eV": null}]}, "ground_state": {"method": "r²SCAN+rVV10", "program": "our DFT code", "energy_above_hull_meV_per_atom": 66, "magnetic_order": "none"}, "notes_on_the_results": {"notes": ["VASP then ran HSE06 on two of the defect's structures and on the perfect cell, with the atoms held. Those are the states that were stable in r²SCAN or might become so, and the hybrid hasn't tested any other charge. The valence-band top is the perfect cell's highest level, moved by r²SCAN's step from its k-point to the true top, and the gap of 0.9 eV is HSE06's by our DFT code. These values leave out spin–orbit coupling, which narrows the ground state's gap by 0.20 eV.", "As the Fermi level rises through the gap, the defect's charge seems to go from +1 to −1. (+1/−1) isn't settled: at a charge of 0, the search for a trapped electron found only one that has at most a quarter of its orbital on any one atom, and whose depth this method can't give. Whatever that state's energy, the charges +1 and −1 cross 0.77 eV above the valence-band top and 0.14 eV below the conduction-band bottom, so the donor level is at least that deep. The charge of −1 may not be stable at all, since the state at a charge of 0 may lie lower.", "Counting from the valence-band top, the study from r²SCAN+rVV10's energies, in the same gap, has (+1/−1) unsettled at 0.67 eV.", "At a charge of +1, it has 1 Sb at 1.79 Å. At a charge of −1, it has 3 La at 2.51 Å and 1 Sb at 2.79 Å.", "Much of the conduction-band bottom lies on La, whose 4f levels r²SCAN+rVV10 misplaces, so the defect's levels are less sure than usual."]}, "run_times": {"this_property": ["Our DFT code, r²SCAN single point, 2 runs (4 atoms): 5 s (64 k-points) and 9 s (256 k-points) on 4 vCPUs (AMD EPYC).", "Our DFT code, r²SCAN single point with band energies, 3 runs (4 atoms): from 6 s (108 k-points, bands at 4 k-points) to 13 s (196 k-points, bands at 98 k-points) on 4 vCPUs (AMD EPYC), summing to 27 s.", "Our DFT code, HSE06 single point (4 atoms, 108 k-points): 15 s on 16 vCPUs (AMD EPYC).", "Our DFT code, r²SCAN DFPT Γ-point phonons, permittivity and Born charges with their ground state (4 atoms, 196 k-points, further k-points of its own for the field's response): 38 s on 16 vCPUs (AMD EPYC).", "pydefect, finite-size charge corrections, 19 runs: 2 to 3 s each on 4 vCPUs, summing to 40 s.", "Its runs, timed or not, include those on the perfect crystal, and the semilocal search for the defect's structures."]}}